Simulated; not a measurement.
{"material": "amorphous Hf₅₅Al₂₃Zr₂₂ oxynitride with 10% N", "family": "amorphous high-κ oxides", "design": {"base": "Hf", "second": "Al", "second_percent": 23, "third": "Zr", "third_percent": 22, "fourth": null, "fourth_percent": 0, "nitrogen": 10}, "nominal_atomic_percent": {"Al": 8.23, "Hf": 19.68, "N": 6.42, "O": 57.8, "Zr": 7.87}, "method": "One cell of this glass, which learned potentials quenched from the melt and DFT then relaxed. One cell's values scatter about the glass's. Springs kept the hot anions from pairing. So fast a quench leaves more disorder than a real glass has, and the composition may really crystallise or unmix. VASP then calculated the cells in r²SCAN+rVV10 at one k-point, without spin. A cell counts as relaxed if no force is over 0.15 eV/Å. A learned potential proposes how the ions follow a strain or a field, and directions in which it slides are pinned. That can leave one cell's modulus a fifth too high. The moduli are Voigt's averages, an upper bound. Neighbours are counted within 1.32 times the cation's usual distance to its three nearest anions, and their means are over the cations. The mean bond length averages each kind of bond's median. The formation energy is from the elements' crystals and molecules, whose runs had their own cutoff and k-meshes, with no correction. The electrons' responses are plain r²SCAN's. The spectrum is of independent electrons on a finer mesh, with the empty bands raised by HSE06's shift. Tauc's line is fitted where α is 30,000 to 200,000 per cm, and no gap is given where it ends well below the cells' lowest transitions. The index is at 633 nm, from ε∞ in a finite field, with that spectrum's dispersion.", "check_against_measurements": {"summary": "Against measurements on dense films and bulk glasses of oxides and oxynitrides, this method's mean error, and its root-mean-square error in a change, were: density 1% low and 5% (45 cases); Young's modulus 18% low and 21% (29 cases); index 1% high and 3% (34 cases); dielectric constant κ 3% low and 37% (76 cases); Tauc gap 13% low and 23% (31 cases, and 1 with no value). Over amorphous materials of all sorts, they were 1% high and 2% for 50 bond lengths, and 1% high and 13% for 53 coordination numbers. No formation energy or thermal conductivity was compared.", "properties": {"density": {"bar": "met", "least_change_taken_as_resolved": "12%"}, "Young's modulus": {"bar": "missed, with an error in a change of 21% (23% among films), against a bar of 11% and 64% for predicting no change", "least_change_taken_as_resolved": "26%"}, "refractive index": {"bar": "missed, with an error in a change of 4.1% among films, against a bar of 3.5% and 19% for predicting no change", "least_change_taken_as_resolved": "7%"}, "dielectric constant κ": {"bar": "missed, with an error in a change of 37% (45% among films), against a bar of 15% and 90% for predicting no change", "least_change_taken_as_resolved": "57%"}, "Tauc gap": {"bar": "missed, with an error in a change of 23%, against a bar of 9% and 39% for predicting no change", "least_change_taken_as_resolved": "26%"}, "mean bond length": {"bar": "missed, with an error in a change of 2.7% among films, against a bar of 2% and 22% for predicting no change", "least_change_taken_as_resolved": "4%"}, "mean coordination number": {"bar": "missed, with an error in a change of 13% (15% among films), against a bar of 10% and 69% for predicting no change", "least_change_taken_as_resolved": "17%"}}}, "atoms_in_the_cell": {"Al": 9, "Hf": 20, "N": 7, "O": 59, "Zr": 8}, "density_g_per_cm3": 7.511, "youngs_modulus_gpa": 142.786, "mean_coordination": 5.784, "mean_bond_length_angstrom": 2.068, "formation_energy_ev_per_atom": -3.361, "static_dielectric_constant": 17.987, "refractive_index": 2.122, "tauc_gap_ev": 4.531, "bulk_modulus_gpa": 138.915, "shear_modulus_gpa": 53.732, "electronic_dielectric_constant": 4.347, "hse06_gap_between_levels_at_gamma_ev": 4.684, "failures": [], "structure_from_the_learned_potential": {"cubic_cell_side_angstrom": 10.735, "positions_angstrom": {"Al": [[4.153, 3.15, 4.647], [9.692, 3.258, 9.795], [5.179, 3.884, 10.473], [9.537, 4.183, 6.82], [8.698, 0.09, 10.025], [9.331, 2.048, 3.419], [2.356, 8.161, 7.384], [2.54, 10.368, 5.326], [0.272, 1.004, 0.913]], "Hf": [[8.395, 10.342, 2.316], [6.096, 9.067, 7.601], [10.426, 9.805, 4.852], [3.12, 8.615, 2.417], [7.783, 4.874, 1.944], [5.368, 10.518, 4.698], [2.933, 1.841, 1.726], [6.826, 5.763, 7.756], [6.271, 7.565, 2.399], [4.416, 7.414, 10.323], [7.875, 7.868, 10.229], [0.149, 4.466, 1.912], [3.037, 4.667, 7.082], [9.431, 8.709, 7.598], [6.192, 2.24, 2.649], [3.696, 5.118, 2.506], [6.998, 2.613, 8.376], [0.027, 6.201, 9.228], [2.202, 3.931, 10.099], [0.084, 1.15, 8.178]], "N": [[3.57, 3.682, 0.934], [8.795, 1.8, 9.075], [4.33, 6.935, 1.689], [7.956, 9.515, 8.83], [6.906, 5.997, 3.528], [10.723, 0.086, 10.05], [9.585, 5.863, 2.646]], "O": [[1.712, 5.267, 2.983], [1.461, 8.083, 1.508], [7.954, 3.083, 3.201], [0.652, 2.783, 9.348], [1.768, 5.291, 8.565], [0.492, 7.811, 8.055], [6.396, 3.632, 1.072], [5.021, 10.293, 8.803], [1.081, 2.651, 1.071], [6.187, 8.759, 0.508], [10.379, 9.737, 2.801], [10.674, 3.136, 3.602], [5.352, 8.483, 3.968], [6.06, 7.362, 9.024], [4.784, 1.106, 1.686], [1.606, 9.014, 5.936], [5.547, 2.066, 9.768], [7.75, 4.053, 7.005], [10.431, 2.635, 6.594], [2.726, 2.609, 3.586], [3.913, 0.197, 6.203], [5.721, 1.881, 7.149], [5.297, 1.807, 4.472], [3.776, 9.361, 0.575], [6.653, 10.093, 6.082], [8.61, 6.888, 8.437], [1.752, 0.171, 1.406], [6.657, 7.232, 6.303], [9.304, 3.959, 0.63], [3.769, 4.997, 4.816], [8.933, 9.266, 0.654], [3.141, 2.776, 6.148], [4.27, 8.374, 6.81], [6.685, 0.2, 3.146], [8.153, 8.377, 2.982], [3.454, 3.3, 8.609], [0.943, 5.313, 0.209], [10.146, 10.452, 6.937], [7.188, 6.418, 0.805], [0.024, 7.674, 4.102], [3.354, 10.165, 3.759], [9.602, 5.573, 5.746], [1.301, 4.585, 5.84], [7.374, 0.493, 0.553], [2.605, 6.641, 6.478], [9.798, 7.116, 10.716], [9.036, 8.488, 5.698], [5.06, 3.808, 3.207], [3.31, 1.01, 10.243], [2.846, 8.291, 9.152], [4.955, 5.429, 7.023], [6.46, 4.393, 9.236], [1.129, 0.641, 5.006], [9.755, 4.587, 8.579], [9.111, 0.554, 4.287], [9.551, 1.3, 1.814], [3.021, 7.323, 4.018], [4.167, 5.491, 10.015], [1.989, 0.346, 8.171]], "Zr": [[10.263, 7.88, 1.893], [4.691, 6.918, 5.455], [1.408, 6.348, 4.767], [2.113, 10.135, 10.093], [5.411, 0.068, 0.038], [4.017, 1.358, 8.024], [8.635, 6.76, 4.454], [1.218, 2.684, 5.109]]}}, "structure_relaxed_by_dft": {"cubic_cell_side_angstrom": 10.728, "positions_angstrom": {"Al": [[4.157, 3.155, 4.642], [9.685, 3.251, 9.793], [5.177, 3.88, 10.457], [9.542, 4.184, 6.821], [8.695, 0.081, 10.018], [9.32, 2.053, 3.427], [2.354, 8.158, 7.381], [2.535, 10.359, 5.325], [0.267, 0.981, 0.935]], "Hf": [[8.378, 10.341, 2.31], [6.088, 9.054, 7.595], [10.412, 9.801, 4.844], [3.102, 8.614, 2.406], [7.786, 4.868, 1.929], [5.361, 10.511, 4.696], [2.933, 1.817, 1.725], [6.828, 5.762, 7.748], [6.267, 7.562, 2.403], [4.423, 7.414, 10.324], [7.869, 7.851, 10.224], [0.163, 4.451, 1.916], [3.044, 4.673, 7.073], [9.424, 8.687, 7.583], [6.189, 2.245, 2.653], [3.693, 5.107, 2.497], [6.998, 2.616, 8.359], [0.038, 6.191, 9.225], [2.201, 3.916, 10.084], [0.083, 1.148, 8.168]], "N": [[3.565, 3.675, 0.936], [8.793, 1.789, 9.066], [4.314, 6.94, 1.7], [7.944, 9.501, 8.818], [6.892, 5.997, 3.53], [10.708, 0.068, 10.051], [9.582, 5.852, 2.652]], "O": [[1.709, 5.272, 2.984], [1.46, 8.081, 1.452], [7.95, 3.089, 3.192], [0.651, 2.774, 9.343], [1.768, 5.285, 8.553], [0.504, 7.815, 8.06], [6.382, 3.63, 1.071], [5.014, 10.292, 8.797], [1.081, 2.631, 1.078], [6.17, 8.743, 0.506], [10.375, 9.744, 2.779], [10.668, 3.134, 3.603], [5.346, 8.478, 3.974], [6.063, 7.352, 9.017], [4.793, 1.109, 1.679], [1.599, 9.001, 5.924], [5.548, 2.065, 9.754], [7.756, 4.053, 6.999], [10.427, 2.629, 6.598], [2.731, 2.626, 3.578], [3.904, 0.198, 6.204], [5.71, 1.895, 7.131], [5.283, 1.803, 4.46], [3.777, 9.364, 0.579], [6.645, 10.096, 6.085], [8.615, 6.876, 8.431], [1.753, 0.152, 1.418], [6.65, 7.252, 6.323], [9.301, 3.951, 0.638], [3.759, 4.996, 4.816], [8.917, 9.251, 0.648], [3.141, 2.774, 6.143], [4.253, 8.381, 6.801], [6.672, 0.194, 3.149], [8.153, 8.37, 2.971], [3.469, 3.305, 8.602], [0.947, 5.3, 0.209], [10.142, 10.43, 6.934], [7.166, 6.409, 0.801], [0.019, 7.684, 4.083], [3.349, 10.166, 3.756], [9.624, 5.592, 5.768], [1.303, 4.582, 5.836], [7.37, 0.483, 0.555], [2.604, 6.636, 6.477], [9.78, 7.093, 10.71], [9.031, 8.481, 5.683], [5.07, 3.816, 3.211], [3.284, 1.024, 10.251], [2.854, 8.282, 9.147], [4.96, 5.429, 7.011], [6.462, 4.396, 9.225], [1.126, 0.64, 5.006], [9.756, 4.576, 8.579], [9.097, 0.553, 4.284], [9.538, 1.305, 1.822], [3.005, 7.331, 4.018], [4.177, 5.491, 10.019], [1.979, 0.332, 8.164]], "Zr": [[10.257, 7.882, 1.882], [4.676, 6.919, 5.445], [1.391, 6.35, 4.771], [2.098, 10.115, 10.088], [5.404, 0.07, 0.036], [4.014, 1.359, 8.015], [8.635, 6.756, 4.448], [1.229, 2.683, 5.108]]}}, "run_times": ["melt and quench on the learned potential PET-MAD-S 1.6 (with VASP's single points, to correct its pressure), 6 runs (98 to 103 atoms): 5,162 to 12,408 s each on 4 vCPUs (AMD EPYC).", "r²SCAN+rVV10 relaxation in VASP, 6 runs (98 to 103 atoms): 376 to 1,146 s each on 16 vCPUs (AMD EPYC).", "r²SCAN response to a field in VASP, 4 runs (98 to 103 atoms): 857 to 1,720 s each on 16 vCPUs (AMD EPYC, Intel Xeon).", "r²SCAN+rVV10 force constants in VASP, 4 runs (98 to 103 atoms): 556 to 847 s each on 16 vCPUs (AMD EPYC, Intel Xeon).", "r²SCAN+rVV10 elastic constants in VASP, 6 runs (98 to 103 atoms): 822 to 1,437 s each on 16 vCPUs (AMD EPYC, Intel Xeon).", "HSE06 levels in VASP, 4 runs (98 to 103 atoms): 154 to 280 s each on 16 vCPUs (AMD EPYC, Intel Xeon).", "r²SCAN optical spectrum in VASP, 4 runs (98 to 103 atoms): 554 to 908 s each on 16 vCPUs (AMD EPYC, Intel Xeon)."]}